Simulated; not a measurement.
{"subject": "A step of wet etching: the Si–N bond of Si(NH₂)₃–NHSi(CH₃)₃, attacked in water by HF with H₃O⁺, with 3 further water molecules", "context": "The cluster is a free molecule that stands for one site of SiCN, with no lattice to hold it. The etchant is met in acidified HF. Clusters and etchants are crossed systematically, so this needn't be a workable etch, and one step's rate isn't a film's etch rate.", "cluster_smiles": "C[Si](C)(C)[NH:2][Si:1](N)(N)N", "etchant_smiles": "[FH:3].[OH3+]", "numbered_atoms": "1 is the centre, 2 leaves it, and 3 or an atom like it attacks. Protons on N, O, S and halogens are free to move, so the names are of the starting forms.", "total_charge": 1, "method": {"search": "A learned potential (OrbMol-v2), with a correction for the solvent that we fitted to DFT, searched at random for the complexes, intermediates and saddles, with protons passing directly or by way of the other molecules. It kept only paths on which the named etchant breaks the named bond, though a water may bind the centre too, and which leave the cluster's other bonds whole. So an attack by another of the molecules, on another bond or on a capping group may be faster. Most of that search ran on a quicker network that we taught to copy the potential, which then refined the lowest. All structures are closed shells, so no path by way of radicals, or of the solid's own electrons and holes, was searched.", "structures_and_vibrations": "B3LYP-D4 in PySCF, in a C-PCM continuum of water with SMD's radii (but at least 2 Å for metals), then converged the lowest candidates, followed each saddle downhill to both its ends by relaxations in short steps, and gave the vibrations, by differences of its forces. Its basis is def2-SVP on H to F, and def2-TZVP on heavier atoms without the main groups' f functions, with diffuse functions on N, chalcogens and halogens. Every structure, vibration and energy here is from DFT or beyond. ", "energies": "Final energies are single points by PySCF, in the def2-TZVPD basis with density fitting, in SMD's continuum of water at 25 °C, with SMD18's radii for Br and I and at least 2 Å for each metal. Elements past Kr have def2's scalar-relativistic core potentials, and there is no other relativity, no spin–orbit coupling and no counterpoise correction. The second continuum is C-PCM, with 1.2 times the van der Waals radii (1.32 Å for H, and at least 2.4 Å for metals) and no surface tensions. The values in a vacuum are on the same structures. There most ions with two or more negative charges don't bind their last electrons, which only the basis holds in. CCSD(T) is a composite estimate of its basis limit in a vacuum, with ωB97M-V's solvation energy added: Hartree–Fock in quadruple zeta, MP2's correlation extrapolated from triple and quadruple zeta (both by PySCF), and Psi4's DLPNO-CCSD(T) less its local MP2 in triple zeta, with its normal cut-offs, but for a tight one on pairs and looser ones on triples. The bases are jun-cc-pV(n+d)Z for H, B to F and Al to Cl, cc-pwCVnZ for the d block, and aug-cc-pwCVnZ less its highest diffuse shell for the heavier p block, with core potentials from Cu on. The d block's outer cores and the heavier p block's d shells are correlated, and other cores are frozen. On 14 small reactions of ours, the local approximation was 0.014 eV (0.6% of their mean size) from canonical CCSD(T) on average, and at most 0.04 eV (3%), and bound every complex a little too weakly.", "charges_and_bond_orders": "Charges, Wiberg's bond orders (both in intrinsic atomic orbitals) and frontier levels are ωB97M-V's in SMD. Atoms are numbered by their lines in that point's own structure, and angles are in degrees.", "free_energies": "A free energy adds to each method's energy the zero-point and thermal terms of a rigid rotor and harmonic oscillator, with Grimme's free-rotor entropy for soft modes, at 1 mol/L. Each state is the lowest arrangement that was found for it, with no symmetry number or entropy of conformers, so values are for one bond. Changes of conformer and of hydrogen bonds, the moves of protons away from an intermediate's centre or within the reactants' and products' complexes, and a metal's uptake of water are all taken to be fast.", "barriers_and_rates": "The barrier is the largest rise in free energy along the path, from the separate reactants, their complex, or any intermediate that is reached before that rise's top. B3LYP-D4, with estimated thermal terms, judges which minima off the path are so reached. But where such a minimum seemed deep enough to raise the barrier, and its way in lay within about 30 kJ/mol of that top, ωB97M-V at 25 °C settles it for all methods. Every method's barrier is along the path that is lowest by ωB97M-V, which needn't be its own lowest. Rates are Eyring's, with no tunnelling or recrossing. The continuum is that of pure water at 25 °C at every temperature, which is a rough stand-in for a hot or concentrated bath, and its own entropy is counted in the energy. Bringing molecules together costs a gas's entropy here, so a barrier from the separate reactants probably grows too fast with temperature, by roughly 15 kJ/mol in 100 K, and these rates give no reliable activation energy."}, "known_errors": "These calculations missed their check against measurements, in every method. On 31 measured rates of molecules in water, ωB97M-V's barriers are 13 kJ/mol (17%) off on average, which is over a hundredfold in rate. It orders 49 of 53 clearly different pairs of molecules' rates rightly, but its differences are about as far off as the measured ones are large. Against 19 etch rates of Si, Ge and their compounds, each taken as one site's barrier, it's 27 kJ/mol (30%) off, and orders only 16 of 21 clear pairs rightly, so it doesn't predict selectivities. Its 22 activation energies are 30 kJ/mol (51%) too low on average. No molecule tested an oxidation, fluoride's attack on Si, or any bond of Si or Ge but Si–O, and nothing tested HfO₂, ZrO₂, a low-k film or any III–V compound but AlN. For Si–N bonds, ωB97M-V's barriers are 38 kJ/mol (40%) too low on average against six etch rates of silicon nitride, and they wrongly make it faster than silica in dilute HF. In our own tests, three new searches in place of the one, with an earlier and less thorough way of following them up, moved 102 barriers by 4 kJ/mol (6%) on average, 13 of them by over 10, and by at most 26. Converging and vibrating the structures again in a triple-zeta basis on every atom moved 21 smaller cases' barriers by 1.2 kJ/mol (1.4%) on average, and by at most 4. The forces leave out the grid's response. Adding it, on a finer grid, moved 34 structures' free energies by 0.3 kJ/mol on average (0.4% of a typical barrier), and by at most 3.", "separate_reactants": {"about": "The zero of every level is the cluster alone at 1 mol/L, and the etchant together with its waters at 1 mol/L, each in the continuum. That leaves out the coming together of HF and H₃O⁺ from a dilute bath, whose free energy is +21 kJ/mol by ωB97M-V at 1 mol/L, from three waters round each.", "cluster": {"centre": "Si6", "centre's_charge": 1.73, "centre's_neighbours": [{"atoms": "Si6–N5", "group": "NH(Si), which leaves", "length_ang": 1.723, "bond_order": 0.77, "charge": -1.18, "hydrogen_bonds_accepted": 0}, {"atoms": "Si6–N7", "group": "NH₂", "length_ang": 1.727, "bond_order": 0.8, "charge": -1.05, "hydrogen_bonds_accepted": 0, "angle_from_the_leaving_atom": 104}, {"atoms": "Si6–N8", "group": "NH₂", "length_ang": 1.724, "bond_order": 0.79, "charge": -1.05, "hydrogen_bonds_accepted": 0, "angle_from_the_leaving_atom": 105}, {"atoms": "Si6–N9", "group": "NH₂", "length_ang": 1.725, "bond_order": 0.8, "charge": -1.06, "hydrogen_bonds_accepted": 0, "angle_from_the_leaving_atom": 121}], "highest_filled_eV": -9.007, "lowest_empty_eV": 0.826}, "etchant_with_its_waters": {"molecules": "HF + H₃O⁺ + 3 H₂O", "highest_filled_eV": -12.274, "imaginary_modes_counted_as_real_per_cm": ["30i"]}}, "mechanism": "associative: the centre takes a new group, and the bond breaks afterwards", "lowest_path_found": [{"point": "the reactants' complex", "molecules": "Si₂C₃H₁₈N₄²⁺ + F⁻ + 4 H₂O", "free_energy_at_25_C_kJ_per_mol": {"ωB97M-V": -48.7, "PBE0-D3(BJ)": -57.8, "r²SCAN-D4": -52.7, "LC-ωPBE-D3(BJ)": -56.1, "ωB97M-V in C-PCM": -52.0}, "energy_without_thermal_terms_by_ωB97M-V_kJ_per_mol": -121.5, "centre": "Si6", "centre's_charge": 1.79, "centre's_neighbours": [{"atoms": "Si6–N5", "group": "NH(Si), which leaves", "length_ang": 1.672, "bond_order": 0.93, "charge": -1.16, "hydrogen_bonds_accepted": 0}, {"atoms": "Si6–N7", "group": "NH₃", "length_ang": 1.809, "bond_order": 0.61, "charge": -0.83, "hydrogen_bonds_accepted": 0, "angle_from_the_leaving_atom": 107}, {"atoms": "Si6–N8", "group": "NH₂", "length_ang": 1.673, "bond_order": 0.92, "charge": -1.03, "hydrogen_bonds_accepted": 0, "angle_from_the_leaving_atom": 115}, {"atoms": "Si6–N9", "group": "NH₃", "length_ang": 1.816, "bond_order": 0.59, "charge": -0.81, "hydrogen_bonds_accepted": 0, "angle_from_the_leaving_atom": 114}]}, {"point": "saddle 1", "what": "Between the two ends of its descents, Si6–F10 forms.", "unstable_mode_per_cm": "150i", "that_mode_mostly_changes": ["Si6–F10"], "free_energy_at_25_C_kJ_per_mol": {"ωB97M-V": -30.1, "PBE0-D3(BJ)": -27.7, "r²SCAN-D4": -28.4, "LC-ωPBE-D3(BJ)": -31.3, "ωB97M-V in C-PCM": -30.0}, "energy_without_thermal_terms_by_ωB97M-V_kJ_per_mol": -110.8, "centre": "Si6", "centre's_charge": 1.77, "centre's_neighbours": [{"atoms": "Si6–N5", "group": "NH(Si), which leaves", "length_ang": 1.706, "bond_order": 0.83, "charge": -1.18, "hydrogen_bonds_accepted": 0}, {"atoms": "Si6–N7", "group": "NH₃", "length_ang": 1.83, "bond_order": 0.59, "charge": -0.78, "hydrogen_bonds_accepted": 0, "angle_from_the_leaving_atom": 99}, {"atoms": "Si6–N8", "group": "NH₂", "length_ang": 1.676, "bond_order": 0.94, "charge": -1.01, "hydrogen_bonds_accepted": 0, "angle_from_the_leaving_atom": 108}, {"atoms": "Si6–N9", "group": "NH₃", "length_ang": 1.837, "bond_order": 0.57, "charge": -0.78, "hydrogen_bonds_accepted": 0, "angle_from_the_leaving_atom": 104}, {"atoms": "Si6–F10", "group": "F", "length_ang": 2.342, "bond_order": 0.16, "charge": -0.69, "hydrogen_bonds_accepted": 2, "angle_from_the_leaving_atom": 173}]}, {"point": "intermediate 1", "what": "an adduct", "molecules": "Si₂C₃H₁₈N₄F⁺ + 4 H₂O", "free_energy_at_25_C_kJ_per_mol": {"ωB97M-V": -117.3, "PBE0-D3(BJ)": -117.0, "r²SCAN-D4": -116.5, "LC-ωPBE-D3(BJ)": -120.3, "ωB97M-V in C-PCM": -117.2}, "energy_without_thermal_terms_by_ωB97M-V_kJ_per_mol": -207.3, "centre": "Si6", "centre's_charge": 1.79, "centre's_neighbours": [{"atoms": "Si6–N5", "group": "NH(Si), which leaves", "length_ang": 1.737, "bond_order": 0.74, "charge": -1.16, "hydrogen_bonds_accepted": 1}, {"atoms": "Si6–N7", "group": "NH₂", "length_ang": 1.717, "bond_order": 0.84, "charge": -1.01, "hydrogen_bonds_accepted": 1, "angle_from_the_leaving_atom": 121}, {"atoms": "Si6–N8", "group": "NH₃", "length_ang": 1.954, "bond_order": 0.47, "charge": -0.77, "hydrogen_bonds_accepted": 0, "angle_from_the_leaving_atom": 94}, {"atoms": "Si6–N9", "group": "NH₃", "length_ang": 1.966, "bond_order": 0.45, "charge": -0.75, "hydrogen_bonds_accepted": 0, "angle_from_the_leaving_atom": 93}, {"atoms": "Si6–F10", "group": "F", "length_ang": 1.646, "bond_order": 0.58, "charge": -0.6, "hydrogen_bonds_accepted": 0, "angle_from_the_leaving_atom": 115}]}, {"point": "saddle 2", "what": "Between the two ends of its descents, Si6–O11 forms.", "unstable_mode_per_cm": "74i", "that_mode_mostly_changes": ["Si6–O11"], "free_energy_at_25_C_kJ_per_mol": {"ωB97M-V": -66.4, "PBE0-D3(BJ)": -58.6, "r²SCAN-D4": -64.4, "LC-ωPBE-D3(BJ)": -64.0, "ωB97M-V in C-PCM": -68.2}, "energy_without_thermal_terms_by_ωB97M-V_kJ_per_mol": -155.9, "centre": "Si6", "centre's_charge": 1.76, "centre's_neighbours": [{"atoms": "Si6–N5", "group": "NH(Si), which leaves", "length_ang": 1.766, "bond_order": 0.72, "charge": -1.14, "hydrogen_bonds_accepted": 1}, {"atoms": "Si6–N7", "group": "NH₂", "length_ang": 1.757, "bond_order": 0.77, "charge": -0.99, "hydrogen_bonds_accepted": 1, "angle_from_the_leaving_atom": 95}, {"atoms": "Si6–N8", "group": "NH₃", "length_ang": 1.886, "bond_order": 0.51, "charge": -0.77, "hydrogen_bonds_accepted": 0, "angle_from_the_leaving_atom": 100}, {"atoms": "Si6–N9", "group": "NH₃", "length_ang": 1.979, "bond_order": 0.46, "charge": -0.76, "hydrogen_bonds_accepted": 0, "angle_from_the_leaving_atom": 171}, {"atoms": "Si6–F10", "group": "F", "length_ang": 1.669, "bond_order": 0.55, "charge": -0.6, "hydrogen_bonds_accepted": 0, "angle_from_the_leaving_atom": 91}, {"atoms": "Si6–O11", "group": "OH₂", "length_ang": 2.714, "bond_order": 0.1, "charge": -0.79, "hydrogen_bonds_accepted": 0, "angle_from_the_leaving_atom": 94}]}, {"point": "intermediate 2", "what": "an adduct", "molecules": "Si₂C₃H₂₀N₄OF⁺ + 3 H₂O", "free_energy_at_25_C_kJ_per_mol": {"ωB97M-V": -92.9, "PBE0-D3(BJ)": -84.4, "r²SCAN-D4": -92.4, "LC-ωPBE-D3(BJ)": -92.0, "ωB97M-V in C-PCM": -95.9}, "energy_without_thermal_terms_by_ωB97M-V_kJ_per_mol": -180.1, "centre": "Si6", "centre's_charge": 1.75, "centre's_neighbours": [{"atoms": "Si6–N5", "group": "NH(Si), which leaves", "length_ang": 1.76, "bond_order": 0.71, "charge": -1.18, "hydrogen_bonds_accepted": 0}, {"atoms": "Si6–N7", "group": "NH₂", "length_ang": 1.804, "bond_order": 0.67, "charge": -0.99, "hydrogen_bonds_accepted": 1, "angle_from_the_leaving_atom": 98}, {"atoms": "Si6–N8", "group": "NH₃", "length_ang": 1.97, "bond_order": 0.44, "charge": -0.75, "hydrogen_bonds_accepted": 0, "angle_from_the_leaving_atom": 95}, {"atoms": "Si6–N9", "group": "NH₃", "length_ang": 1.97, "bond_order": 0.44, "charge": -0.74, "hydrogen_bonds_accepted": 0, "angle_from_the_leaving_atom": 94}, {"atoms": "Si6–F10", "group": "F", "length_ang": 1.715, "bond_order": 0.49, "charge": -0.62, "hydrogen_bonds_accepted": 0, "angle_from_the_leaving_atom": 94}, {"atoms": "Si6–O11", "group": "OH₂", "length_ang": 1.956, "bond_order": 0.38, "charge": -0.71, "hydrogen_bonds_accepted": 0, "angle_from_the_leaving_atom": 177}]}, {"point": "saddle 3", "what": "Between the two ends of its descents, H35 moves from O14 to O12 and H38 moves from O12 to N8.", "unstable_mode_per_cm": "1080i", "that_mode_mostly_changes": ["N8–H38", "O12–H38"], "free_energy_at_25_C_kJ_per_mol": {"ωB97M-V": -73.6, "PBE0-D3(BJ)": -77.4, "r²SCAN-D4": -88.5, "LC-ωPBE-D3(BJ)": -82.3, "ωB97M-V in C-PCM": -71.9}, "energy_without_thermal_terms_by_ωB97M-V_kJ_per_mol": -160.3, "centre": "Si6", "centre's_charge": 1.76, "centre's_neighbours": [{"atoms": "Si6–N5", "group": "NH(Si), which leaves", "length_ang": 1.793, "bond_order": 0.67, "charge": -1.14, "hydrogen_bonds_accepted": 1}, {"atoms": "Si6–N7", "group": "NH₃", "length_ang": 1.999, "bond_order": 0.44, "charge": -0.75, "hydrogen_bonds_accepted": 0, "angle_from_the_leaving_atom": 176}, {"atoms": "Si6–N8", "group": "NH₂", "length_ang": 1.857, "bond_order": 0.59, "charge": -0.88, "hydrogen_bonds_accepted": 1, "angle_from_the_leaving_atom": 96}, {"atoms": "Si6–N9", "group": "NH₃", "length_ang": 1.974, "bond_order": 0.45, "charge": -0.74, "hydrogen_bonds_accepted": 0, "angle_from_the_leaving_atom": 92}, {"atoms": "Si6–F10", "group": "F", "length_ang": 1.692, "bond_order": 0.51, "charge": -0.63, "hydrogen_bonds_accepted": 0, "angle_from_the_leaving_atom": 96}, {"atoms": "Si6–O14", "group": "OH₂", "length_ang": 1.854, "bond_order": 0.46, "charge": -0.74, "hydrogen_bonds_accepted": 0, "angle_from_the_leaving_atom": 93}], "other_changing_bonds": [{"atoms": "N8–H38", "length_ang": 1.321, "bond_order": 0.42}, {"atoms": "O12–H35", "length_ang": 1.475, "bond_order": 0.23}, {"atoms": "O12–H38", "length_ang": 1.199, "bond_order": 0.45}, {"atoms": "O14–H35", "length_ang": 1.049, "bond_order": 0.61}]}, {"point": "intermediate 3", "what": "an adduct", "molecules": "Si₂C₃H₂₀N₄OF⁺ + 3 H₂O", "free_energy_at_25_C_kJ_per_mol": {"ωB97M-V": -160.0, "PBE0-D3(BJ)": -151.6, "r²SCAN-D4": -159.4, "LC-ωPBE-D3(BJ)": -162.7, "ωB97M-V in C-PCM": -162.7}, "energy_without_thermal_terms_by_ωB97M-V_kJ_per_mol": -250.4, "centre": "Si6", "centre's_charge": 1.77, "centre's_neighbours": [{"atoms": "Si6–N5", "group": "NH(Si), which leaves", "length_ang": 1.793, "bond_order": 0.67, "charge": -1.14, "hydrogen_bonds_accepted": 1}, {"atoms": "Si6–N7", "group": "NH₃", "length_ang": 2.002, "bond_order": 0.44, "charge": -0.75, "hydrogen_bonds_accepted": 0, "angle_from_the_leaving_atom": 177}, {"atoms": "Si6–N8", "group": "NH₃", "length_ang": 1.973, "bond_order": 0.45, "charge": -0.75, "hydrogen_bonds_accepted": 0, "angle_from_the_leaving_atom": 94}, {"atoms": "Si6–N9", "group": "NH₃", "length_ang": 1.966, "bond_order": 0.45, "charge": -0.75, "hydrogen_bonds_accepted": 0, "angle_from_the_leaving_atom": 94}, {"atoms": "Si6–F10", "group": "F", "length_ang": 1.705, "bond_order": 0.49, "charge": -0.64, "hydrogen_bonds_accepted": 0, "angle_from_the_leaving_atom": 93}, {"atoms": "Si6–O14", "group": "OH", "length_ang": 1.719, "bond_order": 0.62, "charge": -0.92, "hydrogen_bonds_accepted": 1, "angle_from_the_leaving_atom": 97}]}, {"point": "saddle 4", "what": "Between the two ends of its descents, H32 moves from O11 to N5.", "unstable_mode_per_cm": "905i", "that_mode_mostly_changes": ["O11–H32", "N5–H32"], "free_energy_at_25_C_kJ_per_mol": {"ωB97M-V": -130.8, "PBE0-D3(BJ)": -131.4, "r²SCAN-D4": -142.3, "LC-ωPBE-D3(BJ)": -139.9, "ωB97M-V in C-PCM": -132.4}, "energy_without_thermal_terms_by_ωB97M-V_kJ_per_mol": -220.0, "centre": "Si6", "centre's_charge": 1.77, "centre's_neighbours": [{"atoms": "Si6–N5", "group": "NH₂(Si), which leaves", "length_ang": 1.859, "bond_order": 0.58, "charge": -1.01, "hydrogen_bonds_accepted": 0}, {"atoms": "Si6–N7", "group": "NH₃", "length_ang": 1.974, "bond_order": 0.46, "charge": -0.75, "hydrogen_bonds_accepted": 0, "angle_from_the_leaving_atom": 177}, {"atoms": "Si6–N8", "group": "NH₃", "length_ang": 1.959, "bond_order": 0.47, "charge": -0.75, "hydrogen_bonds_accepted": 0, "angle_from_the_leaving_atom": 93}, {"atoms": "Si6–N9", "group": "NH₃", "length_ang": 1.94, "bond_order": 0.48, "charge": -0.77, "hydrogen_bonds_accepted": 0, "angle_from_the_leaving_atom": 92}, {"atoms": "Si6–F10", "group": "F", "length_ang": 1.697, "bond_order": 0.5, "charge": -0.63, "hydrogen_bonds_accepted": 0, "angle_from_the_leaving_atom": 92}, {"atoms": "Si6–O14", "group": "OH", "length_ang": 1.712, "bond_order": 0.63, "charge": -0.92, "hydrogen_bonds_accepted": 1, "angle_from_the_leaving_atom": 95}], "other_changing_bonds": [{"atoms": "N5–H32", "length_ang": 1.232, "bond_order": 0.49}, {"atoms": "O11–H32", "length_ang": 1.297, "bond_order": 0.36}]}, {"point": "intermediate 4", "what": "an adduct", "molecules": "Si₂C₃H₂₁N₄OF²⁺ + OH⁻ + 2 H₂O", "free_energy_at_25_C_kJ_per_mol": {"ωB97M-V": -131.4, "PBE0-D3(BJ)": -127.4, "r²SCAN-D4": -139.1, "LC-ωPBE-D3(BJ)": -136.6, "ωB97M-V in C-PCM": -132.7}, "energy_without_thermal_terms_by_ωB97M-V_kJ_per_mol": -234.4, "centre": "Si6", "centre's_charge": 1.78, "centre's_neighbours": [{"atoms": "Si6–N5", "group": "NH₂(Si), which leaves", "length_ang": 1.943, "bond_order": 0.49, "charge": -0.92, "hydrogen_bonds_accepted": 0}, {"atoms": "Si6–N7", "group": "NH₃", "length_ang": 1.944, "bond_order": 0.48, "charge": -0.75, "hydrogen_bonds_accepted": 0, "angle_from_the_leaving_atom": 92}, {"atoms": "Si6–N8", "group": "NH₃", "length_ang": 1.956, "bond_order": 0.47, "charge": -0.76, "hydrogen_bonds_accepted": 0, "angle_from_the_leaving_atom": 177}, {"atoms": "Si6–N9", "group": "NH₃", "length_ang": 1.93, "bond_order": 0.49, "charge": -0.76, "hydrogen_bonds_accepted": 0, "angle_from_the_leaving_atom": 90}, {"atoms": "Si6–F10", "group": "F", "length_ang": 1.695, "bond_order": 0.5, "charge": -0.63, "hydrogen_bonds_accepted": 0, "angle_from_the_leaving_atom": 90}, {"atoms": "Si6–O13", "group": "OH", "length_ang": 1.681, "bond_order": 0.68, "charge": -0.99, "hydrogen_bonds_accepted": 0, "angle_from_the_leaving_atom": 92}]}, {"point": "saddle 5", "what": "Between the two ends of its descents, H30 moves from N9 to O11.", "unstable_mode_per_cm": "799i", "that_mode_mostly_changes": ["O11–H30", "N9–H30"], "free_energy_at_25_C_kJ_per_mol": {"ωB97M-V": -118.1, "PBE0-D3(BJ)": -118.2, "r²SCAN-D4": -127.7, "LC-ωPBE-D3(BJ)": -126.9, "ωB97M-V in C-PCM": -109.3}, "energy_without_thermal_terms_by_ωB97M-V_kJ_per_mol": -206.0, "centre": "Si6", "centre's_charge": 1.77, "centre's_neighbours": [{"atoms": "Si6–N5", "group": "NH₂(Si), which leaves", "length_ang": 1.931, "bond_order": 0.5, "charge": -0.93, "hydrogen_bonds_accepted": 0}, {"atoms": "Si6–N7", "group": "NH₃", "length_ang": 1.944, "bond_order": 0.48, "charge": -0.76, "hydrogen_bonds_accepted": 0, "angle_from_the_leaving_atom": 177}, {"atoms": "Si6–N8", "group": "NH₃", "length_ang": 1.979, "bond_order": 0.46, "charge": -0.75, "hydrogen_bonds_accepted": 0, "angle_from_the_leaving_atom": 90}, {"atoms": "Si6–N9", "group": "NH₃", "length_ang": 1.861, "bond_order": 0.57, "charge": -0.85, "hydrogen_bonds_accepted": 0, "angle_from_the_leaving_atom": 91}, {"atoms": "Si6–F10", "group": "F", "length_ang": 1.696, "bond_order": 0.5, "charge": -0.63, "hydrogen_bonds_accepted": 0, "angle_from_the_leaving_atom": 91}, {"atoms": "Si6–O14", "group": "OH", "length_ang": 1.728, "bond_order": 0.6, "charge": -0.9, "hydrogen_bonds_accepted": 1, "angle_from_the_leaving_atom": 92}], "other_changing_bonds": [{"atoms": "N9–H30", "length_ang": 1.217, "bond_order": 0.51}, {"atoms": "O11–H30", "length_ang": 1.305, "bond_order": 0.36}]}, {"point": "intermediate 5", "what": "an adduct", "molecules": "Si₂C₃H₂₀N₄OF⁺ + 3 H₂O", "free_energy_at_25_C_kJ_per_mol": {"ωB97M-V": -148.0, "PBE0-D3(BJ)": -139.1, "r²SCAN-D4": -144.4, "LC-ωPBE-D3(BJ)": -150.8, "ωB97M-V in C-PCM": -147.7}, "energy_without_thermal_terms_by_ωB97M-V_kJ_per_mol": -235.6, "centre": "Si6", "centre's_charge": 1.77, "centre's_neighbours": [{"atoms": "Si6–N5", "group": "NH₂(Si), which leaves", "length_ang": 1.962, "bond_order": 0.47, "charge": -0.92, "hydrogen_bonds_accepted": 0}, {"atoms": "Si6–N7", "group": "NH₃", "length_ang": 1.968, "bond_order": 0.45, "charge": -0.76, "hydrogen_bonds_accepted": 0, "angle_from_the_leaving_atom": 89}, {"atoms": "Si6–N8", "group": "NH₃", "length_ang": 1.97, "bond_order": 0.44, "charge": -0.74, "hydrogen_bonds_accepted": 0, "angle_from_the_leaving_atom": 88}, {"atoms": "Si6–N9", "group": "NH₂", "length_ang": 1.806, "bond_order": 0.66, "charge": -1.0, "hydrogen_bonds_accepted": 1, "angle_from_the_leaving_atom": 89}, {"atoms": "Si6–F10", "group": "F", "length_ang": 1.715, "bond_order": 0.49, "charge": -0.64, "hydrogen_bonds_accepted": 0, "angle_from_the_leaving_atom": 88}, {"atoms": "Si6–O11", "group": "OH", "length_ang": 1.729, "bond_order": 0.62, "charge": -0.95, "hydrogen_bonds_accepted": 0, "angle_from_the_leaving_atom": 179}]}, {"point": "saddle 6", "what": "Between the two ends of its descents, Si6–N5 breaks.", "unstable_mode_per_cm": "82i", "that_mode_mostly_changes": ["N5–Si6"], "free_energy_at_25_C_kJ_per_mol": {"ωB97M-V": -114.1, "PBE0-D3(BJ)": -104.4, "r²SCAN-D4": -112.6, "LC-ωPBE-D3(BJ)": -110.3, "ωB97M-V in C-PCM": -119.2}, "energy_without_thermal_terms_by_ωB97M-V_kJ_per_mol": -195.6, "centre": "Si6", "centre's_charge": 1.83, "centre's_neighbours": [{"atoms": "Si6–N5", "group": "NH₂(Si), which leaves", "length_ang": 2.857, "bond_order": 0.11, "charge": -0.99, "hydrogen_bonds_accepted": 0}, {"atoms": "Si6–N7", "group": "NH₂", "length_ang": 1.744, "bond_order": 0.75, "charge": -1.01, "hydrogen_bonds_accepted": 1, "angle_from_the_leaving_atom": 178}, {"atoms": "Si6–N8", "group": "NH₃", "length_ang": 1.912, "bond_order": 0.5, "charge": -0.76, "hydrogen_bonds_accepted": 0, "angle_from_the_leaving_atom": 84}, {"atoms": "Si6–N9", "group": "NH₃", "length_ang": 1.939, "bond_order": 0.47, "charge": -0.75, "hydrogen_bonds_accepted": 0, "angle_from_the_leaving_atom": 84}, {"atoms": "Si6–F10", "group": "F", "length_ang": 1.656, "bond_order": 0.55, "charge": -0.6, "hydrogen_bonds_accepted": 0, "angle_from_the_leaving_atom": 74}, {"atoms": "Si6–O11", "group": "OH", "length_ang": 1.681, "bond_order": 0.69, "charge": -0.92, "hydrogen_bonds_accepted": 0, "angle_from_the_leaving_atom": 75}]}, {"point": "the products' complex", "molecules": "SiH₁₁N₃O₂F⁺ + SiC₃H₁₁N + 2 H₂O", "free_energy_at_25_C_kJ_per_mol": {"ωB97M-V": -198.9, "PBE0-D3(BJ)": -188.1, "r²SCAN-D4": -198.6, "LC-ωPBE-D3(BJ)": -199.4, "ωB97M-V in C-PCM": -201.7}, "energy_without_thermal_terms_by_ωB97M-V_kJ_per_mol": -286.6, "centre": "Si6", "centre's_charge": 1.82, "centre's_neighbours": [{"atoms": "Si6–N5", "group": "NH₂(Si), which leaves", "length_ang": 5.854, "bond_order": 0, "charge": -0.99, "hydrogen_bonds_accepted": 1}, {"atoms": "Si6–N7", "group": "NH₃", "length_ang": 1.951, "bond_order": 0.47, "charge": -0.76, "hydrogen_bonds_accepted": 0}, {"atoms": "Si6–N8", "group": "NH₃", "length_ang": 1.968, "bond_order": 0.44, "charge": -0.76, "hydrogen_bonds_accepted": 0}, {"atoms": "Si6–N9", "group": "NH₃", "length_ang": 1.941, "bond_order": 0.46, "charge": -0.76, "hydrogen_bonds_accepted": 0}, {"atoms": "Si6–F10", "group": "F", "length_ang": 1.727, "bond_order": 0.47, "charge": -0.62, "hydrogen_bonds_accepted": 1}, {"atoms": "Si6–O11", "group": "OH", "length_ang": 1.712, "bond_order": 0.62, "charge": -0.96, "hydrogen_bonds_accepted": 0}, {"atoms": "Si6–O13", "group": "OH", "length_ang": 1.716, "bond_order": 0.63, "charge": -0.95, "hydrogen_bonds_accepted": 0}], "imaginary_modes_counted_as_real_per_cm": ["82i"]}], "another_path": {"mechanism": "associative: the centre takes a new group, and the bond breaks afterwards", "points": ["the reactants' complex", "saddle 1", "intermediate 1", {"point": "saddle 7", "what": "Between the two ends of its descents, H28 moves from N9 to O11, H32 moves from O11 to O13 and H37 moves from O13 to N5.", "unstable_mode_per_cm": "754i", "that_mode_mostly_changes": ["O11–H32", "O13–H32"], "free_energy_at_25_C_kJ_per_mol": {"ωB97M-V": -61.1, "PBE0-D3(BJ)": -66.5, "r²SCAN-D4": -71.9, "LC-ωPBE-D3(BJ)": -64.9, "ωB97M-V in C-PCM": -63.0}, "energy_without_thermal_terms_by_ωB97M-V_kJ_per_mol": -137.0, "centre": "Si6", "centre's_charge": 1.75, "centre's_neighbours": [{"atoms": "Si6–N5", "group": "NH(Si), which leaves", "length_ang": 1.773, "bond_order": 0.69, "charge": -1.13, "hydrogen_bonds_accepted": 1}, {"atoms": "Si6–N7", "group": "NH₃", "length_ang": 2.018, "bond_order": 0.41, "charge": -0.77, "hydrogen_bonds_accepted": 0, "angle_from_the_leaving_atom": 89}, {"atoms": "Si6–N8", "group": "NH₂", "length_ang": 1.716, "bond_order": 0.83, "charge": -1.03, "hydrogen_bonds_accepted": 0, "angle_from_the_leaving_atom": 122}, {"atoms": "Si6–N9", "group": "NH₂", "length_ang": 1.771, "bond_order": 0.71, "charge": -0.98, "hydrogen_bonds_accepted": 1, "angle_from_the_leaving_atom": 115}, {"atoms": "Si6–F10", "group": "F", "length_ang": 1.733, "bond_order": 0.46, "charge": -0.62, "hydrogen_bonds_accepted": 1, "angle_from_the_leaving_atom": 93}], "other_changing_bonds": [{"atoms": "N5–H37", "length_ang": 1.681, "bond_order": 0.16}, {"atoms": "N9–H28", "length_ang": 1.641, "bond_order": 0.19}, {"atoms": "O11–H28", "length_ang": 1.035, "bond_order": 0.66}, {"atoms": "O11–H32", "length_ang": 1.222, "bond_order": 0.41}, {"atoms": "O13–H32", "length_ang": 1.205, "bond_order": 0.43}, {"atoms": "O13–H37", "length_ang": 1.027, "bond_order": 0.68}]}, {"point": "intermediate 6", "what": "an adduct", "molecules": "Si₂C₃H₁₈N₄F⁺ + 4 H₂O", "free_energy_at_25_C_kJ_per_mol": {"ωB97M-V": -116.1, "PBE0-D3(BJ)": -111.2, "r²SCAN-D4": -111.5, "LC-ωPBE-D3(BJ)": -116.6, "ωB97M-V in C-PCM": -118.1}, "energy_without_thermal_terms_by_ωB97M-V_kJ_per_mol": -200.1, "centre": "Si6", "centre's_charge": 1.77, "centre's_neighbours": [{"atoms": "Si6–N5", "group": "NH₂(Si), which leaves", "length_ang": 1.856, "bond_order": 0.54, "charge": -0.94, "hydrogen_bonds_accepted": 0}, {"atoms": "Si6–N7", "group": "NH₃", "length_ang": 1.987, "bond_order": 0.44, "charge": -0.77, "hydrogen_bonds_accepted": 0, "angle_from_the_leaving_atom": 88}, {"atoms": "Si6–N8", "group": "NH₂", "length_ang": 1.702, "bond_order": 0.86, "charge": -1.02, "hydrogen_bonds_accepted": 0, "angle_from_the_leaving_atom": 118}, {"atoms": "Si6–N9", "group": "NH₂", "length_ang": 1.734, "bond_order": 0.79, "charge": -1.0, "hydrogen_bonds_accepted": 1, "angle_from_the_leaving_atom": 111}, {"atoms": "Si6–F10", "group": "F", "length_ang": 1.716, "bond_order": 0.48, "charge": -0.61, "hydrogen_bonds_accepted": 1, "angle_from_the_leaving_atom": 89}]}, {"point": "saddle 8", "what": "Between the two ends of its descents, Si6–N5 breaks.", "unstable_mode_per_cm": "67i", "that_mode_mostly_changes": ["N5–Si6"], "free_energy_at_25_C_kJ_per_mol": {"ωB97M-V": -66.4, "PBE0-D3(BJ)": -63.3, "r²SCAN-D4": -62.1, "LC-ωPBE-D3(BJ)": -63.2, "ωB97M-V in C-PCM": -66.6}, "energy_without_thermal_terms_by_ωB97M-V_kJ_per_mol": -132.6, "centre": "Si6", "centre's_charge": 1.9, "centre's_neighbours": [{"atoms": "Si6–N5", "group": "NH₂(Si), which leaves", "length_ang": 3.07, "bond_order": 0.06, "charge": -1.02, "hydrogen_bonds_accepted": 0}, {"atoms": "Si6–N7", "group": "NH₃", "length_ang": 1.8, "bond_order": 0.59, "charge": -0.8, "hydrogen_bonds_accepted": 0, "angle_from_the_leaving_atom": 72}, {"atoms": "Si6–N8", "group": "NH₂", "length_ang": 1.698, "bond_order": 0.84, "charge": -1.03, "hydrogen_bonds_accepted": 1, "angle_from_the_leaving_atom": 76}, {"atoms": "Si6–N9", "group": "NH₂", "length_ang": 1.702, "bond_order": 0.83, "charge": -1.01, "hydrogen_bonds_accepted": 1, "angle_from_the_leaving_atom": 80}, {"atoms": "Si6–F10", "group": "F", "length_ang": 1.613, "bond_order": 0.64, "charge": -0.58, "hydrogen_bonds_accepted": 0, "angle_from_the_leaving_atom": 172}]}, "the products' complex"]}, "a_third_path": {"mechanism": "associative: the centre takes a new group, and the bond breaks afterwards", "points": ["the reactants' complex", {"point": "saddle 9", "what": "Between the two ends of its descents, Si6–F10 forms.", "unstable_mode_per_cm": "161i", "that_mode_mostly_changes": ["Si6–F10"], "free_energy_at_25_C_kJ_per_mol": {"ωB97M-V": -28.0, "PBE0-D3(BJ)": -24.1, "r²SCAN-D4": -23.6, "LC-ωPBE-D3(BJ)": -30.6, "ωB97M-V in C-PCM": -26.0}, "energy_without_thermal_terms_by_ωB97M-V_kJ_per_mol": -100.1, "centre": "Si6", "centre's_charge": 1.77, "centre's_neighbours": [{"atoms": "Si6–N5", "group": "NH₂(Si), which leaves", "length_ang": 1.811, "bond_order": 0.61, "charge": -0.94, "hydrogen_bonds_accepted": 0}, {"atoms": "Si6–N7", "group": "NH₂", "length_ang": 1.704, "bond_order": 0.84, "charge": -1.05, "hydrogen_bonds_accepted": 0, "angle_from_the_leaving_atom": 99}, {"atoms": "Si6–N8", "group": "NH₂", "length_ang": 1.677, "bond_order": 0.93, "charge": -1.01, "hydrogen_bonds_accepted": 0, "angle_from_the_leaving_atom": 125}, {"atoms": "Si6–N9", "group": "NH₃", "length_ang": 1.844, "bond_order": 0.56, "charge": -0.78, "hydrogen_bonds_accepted": 0, "angle_from_the_leaving_atom": 107}, {"atoms": "Si6–F10", "group": "F", "length_ang": 2.35, "bond_order": 0.16, "charge": -0.68, "hydrogen_bonds_accepted": 2, "angle_from_the_leaving_atom": 76}]}, "intermediate 6", "saddle 8", "the products' complex"]}, "net_reaction": {"about": "That bond's reaction with the neutral reagent, between separate molecules in the continuum with no explicit water, each at 1 mol/L but for water, which is pure. Against eight measured equilibria, ωB97M-V's net reactions are 28 kJ/mol (109%) too favourable for the four in which HF replaces a borate's OH, and 6 (47%) off on average for the rest. Against the NBS tables (Wagman et al., J. Phys. Chem. Ref. Data 11, Suppl. 2, 1982), ωB97M-V in SMD hydrates a lone HF 14 kJ/mol (43%) too weakly, and a water 4 kJ/mol (16%) too strongly, which by itself makes the side with HF too high.", "smiles": "C[Si](C)(C)N[Si](N)(N)N + F >> C[Si](C)(C)N + N[Si](N)(N)F", "free_energy_at_25_C_kJ_per_mol": {"ωB97M-V": -88.1, "PBE0-D3(BJ)": -83.1, "r²SCAN-D4": -92.2, "LC-ωPBE-D3(BJ)": -83.0, "CCSD(T)": -85.9, "ωB97M-V in C-PCM": -90.5}, "energy_without_thermal_terms_by_ωB97M-V_kJ_per_mol": -71.6}, "other_saddles_or_held_points": {"about": "These are the structures' own B3LYP-D4 energies, with no thermal terms, above the reactants' complex. None is on the paths above.", "list": [{"between": ["intermediate 1", "an adduct"], "is_a_saddle": true, "energy_kJ_per_mol": -7.7, "changing_bonds_ang": ["N–H 1.15", "O–H 1.42"]}, {"between": ["intermediate 3", "an adduct"], "is_a_saddle": true, "energy_kJ_per_mol": -0.9, "changing_bonds_ang": ["O–H 1.13", "O–H 1.32", "O–H 1.09", "O–H 1.40"]}, {"between": ["intermediate 6", "an adduct"], "is_a_saddle": true, "energy_kJ_per_mol": 7.8, "changing_bonds_ang": ["N–H 1.28", "O–H 1.23"]}, {"between": ["intermediate 1", "an adduct"], "is_a_saddle": true, "energy_kJ_per_mol": 21.5, "changing_bonds_ang": ["N–H 1.53", "O–H 1.07", "O–H 1.21", "O–H 1.21"]}, {"between": ["intermediate 1", "an adduct"], "is_a_saddle": true, "energy_kJ_per_mol": 21.9, "changing_bonds_ang": ["Si–O 2.69"]}, {"between": ["intermediate 3", "intermediate 1"], "is_a_saddle": true, "energy_kJ_per_mol": 28.5, "changing_bonds_ang": ["Si–O 2.88", "N–H 1.10", "O–H 1.53"]}, {"between": ["the reactants' complex", "an adduct"], "is_a_saddle": true, "energy_kJ_per_mol": 55.5, "changing_bonds_ang": ["Si–F 2.29", "F–H 1.17", "O–H 1.18", "O–H 1.03", "O–H 1.54"]}]}, "starts_in_the_search": 8760, "series": ["Si(NH₂)₃ bound to N, in which what changes is the group that leaves", "Si(NH₂)₃–NHSi(CH₃)₃ with each etchant"], "structures_ang": {"the separate cluster": ["C 1.235 0.379 2.155", "Si -0.045 -0.573 1.170", "C -0.104 -2.341 1.786", "C -1.716 0.245 1.397", "N 0.370 -0.636 -0.523", "Si 0.193 0.530 -1.779", "N 1.139 -0.093 -3.084", "N 0.550 2.041 -1.030", "N -1.343 0.819 -2.511", "H 0.979 0.383 3.228", "H 2.234 -0.076 2.045", "H 1.301 1.427 1.822", "H -0.340 -2.372 2.862", "H -0.872 -2.925 1.252", "H 0.867 -2.844 1.640", "H -1.987 0.292 2.465", "H -1.710 1.275 1.005", "H -2.504 -0.315 0.868", "H 0.616 -1.569 -0.855", "H 1.123 0.389 -3.980", "H 2.072 -0.453 -2.896", "H 0.415 2.905 -1.552", "H 1.350 2.121 -0.409", "H -2.069 1.285 -1.971", "H -1.752 0.103 -3.107"], "the reactants' complex": ["C 1.298 -1.717 -3.638", "Si 1.758 -1.548 -1.837", "C 2.431 -3.150 -1.162", "C 2.961 -0.138 -1.606", "N 0.307 -1.181 -0.888", "Si -0.464 0.282 -0.634", "N -2.038 -0.076 0.181", "N -0.560 1.270 -1.981", "N 0.321 1.319 0.633", "F -3.123 2.010 1.306", "O -2.357 1.626 3.755", "O -1.381 -1.938 2.209", "O -1.196 3.664 0.810", "O -0.109 0.263 3.208", "H 2.186 -1.944 -4.251", "H 0.851 -0.784 -4.018", "H 0.566 -2.529 -3.782", "H 2.713 -3.049 -0.102", "H 1.684 -3.957 -1.244", "H 3.325 -3.460 -1.727", "H 3.229 -0.015 -0.544", "H 2.539 0.815 -1.967", "H 3.888 -0.327 -2.173", "H -0.078 -1.980 -0.379", "H -1.920 -0.792 0.943", "H -2.507 0.785 0.628", "H -0.728 0.897 -2.912", "H -0.725 2.273 -1.927", "H 1.316 1.473 0.427", "H 0.267 0.912 1.600", "H -0.889 0.809 3.505", "H -2.243 2.495 4.168", "H -2.686 1.813 2.830", "H -1.340 4.110 -0.038", "H -0.134 2.270 0.688", "H -2.097 -2.216 2.799", "H -2.021 3.124 0.973", "H -2.718 -0.469 -0.482", "H -0.877 -1.256 2.714", "H 0.549 0.316 3.918"], "saddle 1": ["C 1.030 -1.587 -3.724", "Si 1.552 -1.474 -1.930", "C 2.339 -3.081 -1.395", "C 2.730 -0.037 -1.711", "N 0.156 -1.219 -0.893", "Si -0.652 0.207 -0.418", "N -2.106 -0.534 0.410", "N -0.803 1.177 -1.776", "N 0.424 0.905 0.897", "F -1.854 2.023 0.442", "O -2.686 2.113 2.910", "O -1.236 -1.905 2.678", "O 0.025 3.829 0.559", "O -0.573 0.578 3.546", "H 1.901 -1.780 -4.373", "H 0.556 -0.652 -4.066", "H 0.307 -2.407 -3.871", "H 2.685 -3.026 -0.350", "H 1.624 -3.917 -1.476", "H 3.208 -3.318 -2.031", "H 3.101 0.022 -0.675", "H 2.250 0.923 -1.958", "H 3.601 -0.156 -2.377", "H -0.198 -2.084 -0.484", "H -1.843 -1.099 1.264", "H -2.767 0.193 0.705", "H -0.651 0.803 -2.709", "H -1.252 2.086 -1.762", "H 1.358 0.482 0.862", "H 0.071 0.755 1.873", "H -0.051 0.882 4.303", "H -2.691 3.032 3.214", "H -2.408 2.149 1.954", "H -0.813 3.301 0.519", "H 0.538 1.931 0.802", "H -1.935 -2.318 3.207", "H 0.004 4.273 1.420", "H -2.604 -1.177 -0.219", "H -0.987 -1.084 3.166", "H -1.353 1.191 3.469"], "intermediate 1": ["C -1.226 -1.162 2.795", "Si -0.382 0.295 1.979", "C -1.523 1.772 1.964", "C 1.217 0.686 2.859", "N -0.026 -0.068 0.283", "Si 1.007 -1.314 -0.348", "N 1.301 -1.432 -2.035", "N -0.443 -2.615 -0.496", "N 2.623 -0.216 -0.135", "F 1.674 -2.310 0.780", "O 0.978 2.374 -0.764", "O -2.626 -1.267 -1.884", "O -0.818 2.802 -2.762", "O -0.822 0.106 -3.398", "H -0.573 -2.050 2.796", "H -1.486 -0.930 3.841", "H -2.156 -1.423 2.263", "H -2.433 1.559 1.378", "H -1.032 2.654 1.523", "H -1.836 2.031 2.989", "H 1.757 1.513 2.371", "H 1.001 0.991 3.896", "H 1.886 -0.189 2.908", "H -0.907 -0.050 -0.243", "H 0.942 -2.216 -2.577", "H -0.033 -0.269 -2.948", "H -0.165 -3.492 -0.950", "H -0.793 -2.875 0.431", "H 2.576 0.659 -0.670", "H 2.782 0.058 0.839", "H 3.471 -0.711 -0.431", "H 0.593 1.556 -0.351", "H -0.147 2.756 -2.035", "H 2.160 -1.084 -2.455", "H -2.040 -0.693 -2.442", "H -0.412 3.354 -3.448", "H 1.021 3.024 -0.047", "H -1.257 -2.235 -1.019", "H -0.808 1.073 -3.202", "H -3.046 -0.662 -1.255"], "saddle 2": ["C 2.855 -0.514 1.864", "Si 2.293 0.447 0.361", "C 3.588 0.320 -0.986", "C 2.049 2.248 0.819", "N 0.833 -0.266 -0.314", "Si -0.827 -0.150 0.276", "N -1.528 -1.040 -1.066", "N -1.197 1.651 -0.144", "N -2.600 -0.250 1.150", "F -0.295 0.080 1.841", "O -0.818 -2.619 1.404", "O -3.993 1.527 -0.902", "O 1.330 -3.076 -0.272", "O -2.633 0.583 -3.078", "H 3.046 -1.570 1.611", "H 3.792 -0.087 2.261", "H 2.101 -0.485 2.665", "H 3.763 -0.731 -1.270", "H 3.279 0.870 -1.890", "H 4.548 0.742 -0.646", "H 1.286 2.370 1.605", "H 2.992 2.680 1.194", "H 1.734 2.839 -0.058", "H 0.875 -0.290 -1.335", "H -2.183 -0.015 -2.418", "H -2.385 -1.570 -0.914", "H -2.196 1.820 -0.372", "H -0.948 2.284 0.624", "H -2.767 -1.206 1.477", "H -2.662 0.355 1.975", "H -3.378 0.013 0.531", "H -0.477 -2.510 2.304", "H 1.261 -2.085 -0.302", "H -0.881 -1.639 -1.576", "H -4.561 2.300 -1.036", "H 2.164 -3.255 0.188", "H -0.054 -2.971 0.893", "H -0.651 1.958 -0.956", "H -3.066 -0.013 -3.707", "H -3.690 1.254 -1.801"], "intermediate 2": ["C 0.415 4.122 0.218", "Si 0.716 2.377 0.841", "C -0.199 2.148 2.465", "C 2.555 2.150 1.149", "N 0.136 1.301 -0.387", "Si 0.102 -0.456 -0.477", "N -0.673 -0.604 -2.100", "N 1.926 -0.619 -1.203", "N -1.625 -0.599 0.460", "F 0.830 -0.657 1.062", "O 0.120 -2.413 -0.489", "O -2.075 -3.661 -1.249", "O 0.923 -3.322 1.899", "O -3.264 -1.408 -2.174", "H -0.659 4.302 0.039", "H 0.763 4.867 0.953", "H 0.951 4.306 -0.728", "H -1.281 2.319 2.332", "H -0.063 1.129 2.861", "H 0.164 2.858 3.228", "H 2.920 2.857 1.913", "H 2.777 1.130 1.498", "H 3.130 2.325 0.224", "H -0.266 1.783 -1.188", "H -2.319 -1.029 -2.184", "H -0.292 -1.359 -2.673", "H 2.628 -0.347 -0.509", "H 2.166 -1.564 -1.517", "H -2.304 0.042 0.043", "H -2.055 -1.528 0.458", "H -1.521 -0.320 1.439", "H -0.709 -2.904 -0.782", "H 1.749 -3.830 1.918", "H -0.583 0.245 -2.658", "H -2.642 -2.920 -1.593", "H 1.177 -2.416 2.145", "H 0.425 -2.836 0.360", "H 2.049 0.005 -2.004", "H -3.536 -1.450 -3.102", "H -2.556 -4.025 -0.489"], "saddle 3": ["C -0.782 -1.317 2.856", "Si -0.257 0.310 2.083", "C -1.481 1.630 2.608", "C 1.463 0.766 2.665", "N -0.283 0.289 0.327", "Si 0.514 -0.909 -0.743", "N 1.409 -2.133 -2.045", "N -0.848 -2.171 -0.667", "N 2.066 0.274 -1.035", "F 1.455 -1.635 0.462", "O 0.390 2.961 -0.244", "O -2.329 -1.494 -2.564", "O -0.126 2.371 -2.808", "O -0.228 -0.183 -2.279", "H -0.085 -2.131 2.602", "H -0.815 -1.225 3.955", "H -1.789 -1.609 2.515", "H -2.493 1.398 2.237", "H -1.198 2.623 2.221", "H -1.533 1.698 3.707", "H 1.772 1.741 2.254", "H 1.491 0.839 3.765", "H 2.203 0.014 2.354", "H -1.227 0.486 -0.012", "H 0.732 -2.602 -2.655", "H 2.070 -1.674 -2.679", "H -0.539 -3.142 -0.757", "H -1.331 -2.121 0.232", "H 1.991 0.890 -1.852", "H 2.182 0.889 -0.225", "H 2.953 -0.230 -1.130", "H 0.164 2.020 0.013", "H -0.972 2.733 -3.113", "H 1.933 -2.871 -1.563", "H -1.165 -0.590 -2.522", "H 0.016 2.746 -1.898", "H -0.242 3.512 0.243", "H -1.734 -1.915 -1.613", "H -0.224 0.810 -2.468", "H -3.123 -1.049 -2.229"], "intermediate 3": ["C -0.884 -1.216 2.842", "Si -0.191 0.370 2.118", "C -1.259 1.800 2.696", "C 1.571 0.637 2.689", "N -0.247 0.404 0.366", "Si 0.468 -0.779 -0.776", "N 1.321 -2.136 -1.975", "N -1.022 -2.061 -0.599", "N 2.120 0.257 -1.027", "F 1.274 -1.636 0.458", "O 0.702 2.908 -0.353", "O -1.626 -1.866 -3.748", "O -1.125 2.512 -2.356", "O -0.223 -0.137 -2.213", "H -0.283 -2.090 2.548", "H -0.902 -1.166 3.944", "H -1.919 -1.381 2.497", "H -2.294 1.694 2.330", "H -0.869 2.764 2.332", "H -1.295 1.843 3.798", "H 1.971 1.582 2.288", "H 1.617 0.690 3.789", "H 2.229 -0.181 2.358", "H -1.170 0.706 0.045", "H 0.830 -3.035 -2.010", "H 1.377 -1.807 -2.943", "H -0.779 -2.874 -0.025", "H -1.819 -1.613 -0.138", "H 2.561 0.134 -1.943", "H 1.939 1.263 -0.932", "H 2.826 0.023 -0.323", "H 0.365 2.041 0.025", "H -2.023 2.644 -2.017", "H 2.275 -2.361 -1.676", "H -1.152 -1.150 -3.253", "H -0.532 2.842 -1.640", "H 0.654 3.547 0.373", "H -1.373 -2.409 -1.499", "H -0.583 0.777 -2.190", "H -2.530 -1.538 -3.861"], "saddle 4": ["C -0.912 -1.201 2.770", "Si -0.196 0.405 2.145", "C -1.256 1.831 2.726", "C 1.575 0.664 2.663", "N -0.268 0.485 0.349", "Si 0.488 -0.760 -0.807", "N 1.349 -2.102 -1.971", "N -0.999 -2.016 -0.587", "N 2.082 0.324 -1.030", "F 1.272 -1.571 0.461", "O 0.717 2.693 -0.377", "O -1.662 -1.929 -3.651", "O -1.011 2.535 -2.334", "O -0.233 -0.122 -2.222", "H -0.301 -2.066 2.473", "H -0.969 -1.180 3.871", "H -1.935 -1.348 2.386", "H -2.293 1.727 2.367", "H -0.864 2.794 2.360", "H -1.281 1.870 3.827", "H 1.976 1.592 2.223", "H 1.635 0.758 3.760", "H 2.217 -0.172 2.352", "H -1.249 0.617 0.080", "H 0.865 -3.004 -2.010", "H 1.415 -1.776 -2.941", "H -0.746 -2.835 -0.025", "H -1.804 -1.589 -0.119", "H 2.444 0.316 -1.988", "H 1.868 1.316 -0.807", "H 2.850 0.035 -0.416", "H 0.193 1.590 0.060", "H -1.904 2.690 -1.994", "H 2.300 -2.318 -1.659", "H -1.189 -1.170 -3.227", "H -0.394 2.755 -1.568", "H 0.714 3.339 0.344", "H -1.356 -2.356 -1.490", "H -0.563 0.807 -2.227", "H -2.574 -1.625 -3.768"], "intermediate 4": ["C -0.693 -2.683 1.113", "Si -0.208 -2.373 -0.653", "C -1.531 -2.970 -1.822", "C 1.460 -3.039 -1.134", "N -0.173 -0.557 -0.905", "Si 0.947 0.702 0.062", "N 2.355 0.566 -1.272", "N 2.067 1.908 1.119", "N -0.337 0.729 1.502", "F 1.726 -0.583 0.848", "O -2.747 0.742 -0.233", "O -1.893 3.148 0.149", "O 0.295 2.004 -0.777", "O -0.205 3.622 2.048", "H -0.864 -3.762 1.261", "H -1.632 -2.159 1.356", "H 0.085 -2.357 1.819", "H -1.282 -2.724 -2.867", "H -2.506 -2.515 -1.583", "H -1.639 -4.065 -1.748", "H 1.424 -4.140 -1.164", "H 1.742 -2.685 -2.139", "H 2.242 -2.733 -0.424", "H -0.930 3.563 1.331", "H 2.252 -0.236 -1.903", "H 3.283 0.457 -0.850", "H 2.579 1.441 1.874", "H 2.764 2.406 0.557", "H -0.362 1.647 1.974", "H -0.137 0.022 2.215", "H -1.298 0.566 1.165", "H -3.582 0.570 0.226", "H -0.546 2.455 -0.452", "H 2.387 1.400 -1.868", "H -0.629 3.984 2.839", "H -2.540 1.734 -0.107", "H -1.142 -0.210 -0.776", "H 1.482 2.643 1.549", "H -0.015 -0.384 -1.905", "H -2.200 3.865 -0.424"], "saddle 5": ["C -0.836 -0.875 3.293", "Si -0.382 0.696 2.407", "C -1.461 2.108 2.972", "C 1.416 1.154 2.517", "N -0.799 0.499 0.635", "Si 0.009 -0.809 -0.535", "N 0.781 -2.186 -1.669", "N -1.328 -2.149 0.042", "N 1.335 0.405 -1.017", "F 0.963 -1.396 0.738", "O 0.296 2.679 -0.751", "O -0.117 0.931 -4.075", "O 1.781 -1.057 -4.191", "O -1.001 -0.354 -1.861", "H -0.186 -1.712 3.003", "H -0.746 -0.723 4.381", "H -1.882 -1.153 3.080", "H -2.529 1.870 2.846", "H -1.243 3.027 2.404", "H -1.284 2.318 4.040", "H 1.629 2.041 1.899", "H 1.667 1.402 3.561", "H 2.069 0.333 2.188", "H -1.822 0.443 0.563", "H 1.121 -1.813 -2.577", "H 1.585 -2.631 -1.217", "H -0.886 -2.933 0.533", "H -2.040 -1.788 0.684", "H 1.634 0.320 -1.990", "H 0.919 1.543 -0.902", "H 2.179 0.311 -0.448", "H 0.816 3.213 -0.133", "H 1.618 -1.607 -4.972", "H 0.135 -2.944 -1.913", "H -0.480 0.528 -3.244", "H 1.138 -0.310 -4.263", "H -0.570 1.423 0.185", "H -1.847 -2.544 -0.749", "H -1.897 -0.049 -1.664", "H 0.246 1.786 -3.799"], "intermediate 5": ["C 2.781 0.486 -1.268", "Si 1.602 -0.864 -0.769", "C 0.844 -1.806 -2.183", "C 2.439 -2.038 0.416", "N 0.254 -0.120 0.207", "Si -1.012 1.216 -0.473", "N 0.270 2.617 0.042", "N -2.123 -0.264 -1.148", "N -1.826 1.207 1.140", "F -0.194 1.155 -1.980", "O -2.141 2.373 -1.084", "O -1.270 -2.480 1.202", "O 1.677 1.372 2.355", "O -3.427 -0.907 1.747", "H 3.103 1.061 -0.384", "H 3.682 0.040 -1.722", "H 2.332 1.180 -1.991", "H 0.371 -1.138 -2.916", "H 1.624 -2.393 -2.696", "H 0.085 -2.513 -1.811", "H 2.829 -1.504 1.298", "H 1.743 -2.817 0.767", "H 3.288 -2.539 -0.079", "H 0.702 0.279 1.049", "H 0.916 2.845 -0.719", "H -0.239 3.477 0.262", "H -1.962 -1.178 -0.714", "H -3.112 -0.046 -1.000", "H -1.194 1.168 1.941", "H -2.408 2.035 1.274", "H 1.371 1.408 3.274", "H -2.012 2.576 -2.020", "H -2.866 -0.085 1.534", "H 0.843 2.391 0.868", "H -1.523 -3.202 0.608", "H 2.624 1.170 2.412", "H -3.665 -0.823 2.682", "H -1.995 -0.389 -2.156", "H -0.293 -0.913 0.587", "H -2.119 -2.031 1.447"], "saddle 6": ["C 3.452 -2.050 1.954", "Si 2.101 -0.979 1.213", "C 0.782 -0.679 2.502", "C 2.860 0.595 0.554", "N 1.332 -1.799 -0.150", "Si -0.804 -0.416 -1.449", "N -2.074 0.462 -2.257", "N -1.878 -1.218 -0.085", "N 0.621 0.345 -2.521", "F -0.270 0.608 -0.262", "O -0.653 -1.879 -2.266", "O -1.956 3.130 1.094", "O -3.216 0.742 1.554", "O -1.802 3.162 -1.626", "H 3.043 -3.007 2.321", "H 3.938 -1.541 2.804", "H 4.231 -2.279 1.207", "H 1.225 -0.256 3.418", "H 0.289 -1.627 2.777", "H 0.013 0.014 2.134", "H 3.434 1.110 1.341", "H 2.089 1.283 0.178", "H 3.556 0.370 -0.273", "H 0.908 -2.692 0.116", "H -2.029 0.450 -3.277", "H -3.031 0.220 -1.996", "H -2.579 -1.856 -0.473", "H -1.299 -1.778 0.547", "H 0.530 0.117 -3.516", "H 1.535 -0.013 -2.225", "H 0.672 1.366 -2.441", "H -2.466 3.899 1.390", "H 1.996 -2.014 -0.900", "H 0.070 -2.461 -1.997", "H -2.768 1.617 1.434", "H -1.921 3.205 0.105", "H -2.370 -0.519 0.511", "H -3.100 0.529 2.492", "H -1.932 2.200 -1.876", "H -2.527 3.638 -2.057"], "the products' complex": ["C 4.276 -1.678 1.302", "Si 2.797 -0.575 0.985", "C 3.262 0.792 -0.201", "C 1.363 -1.589 0.354", "N 2.236 0.216 2.461", "Si -2.243 0.859 -1.252", "N -2.163 0.233 0.593", "N -3.923 -0.154 -1.409", "N -0.478 1.642 -1.052", "F -1.453 -0.612 -1.693", "O -3.020 2.249 -0.623", "O -1.798 -3.196 -0.770", "O -2.365 1.388 -2.880", "O 0.010 1.692 1.822", "H 4.615 -2.159 0.369", "H 5.122 -1.101 1.712", "H 4.028 -2.476 2.023", "H 4.084 1.404 0.208", "H 3.601 0.373 -1.163", "H 2.408 1.458 -0.400", "H 1.642 -2.135 -0.562", "H 0.499 -0.950 0.117", "H 1.043 -2.331 1.104", "H -0.098 2.408 2.465", "H -3.048 0.406 1.080", "H -1.972 -0.770 0.671", "H -4.020 -0.528 -2.358", "H -4.024 -0.955 -0.776", "H -0.448 2.546 -1.530", "H -0.188 1.811 -0.074", "H 0.249 1.061 -1.478", "H -3.217 2.913 -1.298", "H -1.987 0.781 -3.530", "H -1.435 0.714 1.153", "H -1.672 -2.298 -1.134", "H 1.932 -0.424 3.199", "H 2.910 0.859 2.884", "H -4.734 0.451 -1.250", "H 0.833 1.179 2.100", "H -2.624 -3.506 -1.169"], "saddle 7": ["C 0.519 -2.262 2.045", "Si 1.084 -1.710 0.355", "C 2.914 -1.321 0.371", "C 0.749 -3.045 -0.914", "N 0.265 -0.211 -0.106", "Si -1.494 0.005 -0.155", "N -1.398 0.150 -2.165", "N -2.564 -1.324 -0.340", "N -2.035 1.692 -0.140", "F -1.631 -0.074 1.571", "O 0.098 3.296 -0.235", "O -0.329 1.460 3.393", "O 1.292 1.854 1.291", "O 0.759 2.279 -2.675", "H 0.661 -1.467 2.793", "H 1.111 -3.139 2.359", "H -0.543 -2.550 2.047", "H 3.160 -0.573 1.143", "H 3.503 -2.230 0.578", "H 3.242 -0.923 -0.604", "H 1.056 -2.712 -1.920", "H 1.309 -3.966 -0.677", "H -0.323 -3.297 -0.953", "H 0.705 0.116 -0.970", "H -1.045 -0.715 -2.586", "H -0.762 0.902 -2.469", "H -2.748 -1.801 -1.216", "H -0.778 2.747 -0.199", "H -2.529 1.954 0.713", "H -2.604 1.995 -0.931", "H -0.895 0.907 2.810", "H 0.763 2.657 0.567", "H 0.740 2.864 -3.449", "H 1.628 1.847 -2.712", "H -0.890 2.202 3.665", "H 0.788 1.851 2.152", "H 0.967 0.995 0.832", "H -2.890 -1.852 0.463", "H 0.454 3.066 -1.132", "H -2.308 0.334 -2.600"], "intermediate 6": ["C 2.225 -1.024 1.894", "Si 0.631 -0.072 1.833", "C 0.814 1.742 2.171", "C -0.682 -0.856 2.891", "N -0.022 -0.245 0.117", "Si 0.874 0.463 -1.347", "N 1.663 -1.337 -1.646", "N 2.439 1.084 -1.103", "N -0.054 0.269 -2.799", "F 0.156 1.987 -1.021", "O -2.177 3.172 -0.234", "O -0.785 -2.883 -0.965", "O -2.844 0.559 0.185", "O -2.509 -1.064 -2.087", "H 2.608 -1.035 2.927", "H 2.067 -2.069 1.581", "H 2.994 -0.577 1.247", "H 1.586 2.201 1.537", "H 1.101 1.888 3.225", "H -0.138 2.270 2.001", "H -0.846 -1.907 2.605", "H -1.639 -0.319 2.802", "H -0.375 -0.835 3.950", "H -0.981 0.159 0.130", "H 2.186 -1.371 -2.527", "H 0.955 -2.083 -1.684", "H 3.303 0.559 -1.194", "H 2.597 2.067 -0.906", "H -0.432 1.119 -3.213", "H -3.228 0.412 1.062", "H -1.695 -0.593 -2.397", "H -1.317 2.862 -0.584", "H -2.614 3.606 -0.982", "H -2.757 1.538 0.083", "H 0.279 -0.349 -3.537", "H -1.184 -3.557 -0.396", "H -2.780 -0.542 -1.302", "H 2.326 -1.613 -0.914", "H -1.537 -2.374 -1.358", "H -0.210 -1.252 -0.045"], "saddle 8": ["C 2.199 0.198 -1.697", "Si 1.996 1.389 -0.272", "C 2.980 2.949 -0.590", "C 2.525 0.612 1.344", "N 0.268 1.717 -0.125", "Si -2.068 -0.240 -0.493", "N -0.907 -0.951 0.685", "N -2.798 1.137 0.180", "N -1.382 -0.291 -2.049", "F -3.234 -1.354 -0.502", "O 0.508 -3.198 -0.191", "O -2.250 1.237 3.078", "O -0.204 -2.800 -2.787", "O -2.109 -1.615 3.190", "H 1.686 -0.755 -1.490", "H 1.779 0.616 -2.628", "H 3.265 -0.018 -1.876", "H 2.648 3.441 -1.520", "H 2.860 3.669 0.236", "H 4.055 2.723 -0.691", "H 3.612 0.425 1.338", "H 2.303 1.277 2.195", "H 2.022 -0.353 1.524", "H 0.012 2.232 0.721", "H -1.369 -1.226 1.582", "H -0.205 -0.235 0.911", "H -2.442 2.059 -0.065", "H -3.819 1.151 0.201", "H -0.121 2.241 -0.913", "H -0.587 0.319 -2.237", "H -2.053 -0.197 -2.816", "H 0.119 -4.025 0.131", "H -1.555 -2.100 3.822", "H -0.388 -1.802 0.338", "H -2.435 1.264 2.114", "H 0.545 -2.597 -3.368", "H 0.307 -3.173 -1.160", "H -0.607 -1.922 -2.572", "H -2.960 -2.082 3.187", "H -2.198 0.279 3.265"], "saddle 9": ["C 2.177 -0.253 2.427", "Si 1.635 0.814 1.010", "C 2.900 0.936 -0.340", "C 1.010 2.472 1.563", "N 0.105 0.007 0.314", "Si 0.190 -1.269 -0.968", "N 1.039 -2.472 -0.110", "N 0.989 -1.123 -2.435", "N -1.520 -1.926 -1.182", "F -1.046 0.461 -1.969", "O -3.248 1.313 -0.849", "O -1.396 -0.977 2.468", "O -3.435 -0.902 0.667", "O 0.332 2.644 -2.496", "H 2.508 -1.246 2.087", "H 3.023 0.234 2.939", "H 1.366 -0.384 3.160", "H 2.506 1.471 -1.216", "H 3.256 -0.055 -0.659", "H 3.765 1.501 0.047", "H 0.623 3.054 0.711", "H 1.828 3.047 2.029", "H 0.203 2.362 2.306", "H -0.504 0.747 -0.060", "H 0.907 -2.618 0.888", "H 1.325 -3.334 -0.568", "H 0.710 -0.461 -3.150", "H 1.939 -1.469 -2.540", "H -1.925 -1.602 -2.068", "H -1.519 -2.954 -1.191", "H -2.408 1.041 -1.309", "H -0.420 -0.384 1.144", "H -3.027 2.126 -0.371", "H -2.201 -1.632 -0.442", "H -2.233 -1.022 1.946", "H -1.184 -1.896 2.691", "H -3.482 -0.035 0.178", "H -4.336 -1.258 0.689", "H -0.249 3.214 -3.019", "H -0.202 1.828 -2.321"]}, "run_times": ["search by a learned potential (OrbMol-v2) plus a model of solvation (40 atoms): 1,576 s on 32 vCPUs (AMD EPYC).", "convergence of saddles, with the descents to their ends, by B3LYP-D4 in C-PCM water, in PySCF, 16 runs (40 atoms): 573 to 2,138 s each on 16 vCPUs (AMD EPYC, Intel Xeon).", "relaxation of the lowest candidates by B3LYP-D4 in C-PCM water, in PySCF, 10 runs (40 atoms): 162 to 1,701 s each on 16 vCPUs (AMD EPYC, Intel Xeon).", "vibrations by B3LYP-D4 in C-PCM water, in PySCF, 17 runs (40 atoms): 1,157 to 2,481 s each on 32 vCPUs (AMD EPYC, Intel Xeon).", "def2-TZVPD single points in PySCF, in four functionals in SMD water, and in ωB97M-V also in C-PCM and a vacuum, 21 runs (40 atoms): 1,019 to 2,427 s each on 8 vCPUs (AMD EPYC, Intel Xeon).", "search by a learned potential (OrbMol-v2) plus a model of solvation, 4 runs (11 to 25 atoms): 29 to 501 s each on 16 vCPUs (AMD EPYC).", "relaxation of the lowest candidates by B3LYP-D4 in C-PCM water, in PySCF (25 atoms): 354 s on 8 vCPUs (AMD EPYC).", "vibrations by B3LYP-D4 in C-PCM water, in PySCF (25 atoms): 541 s on 16 vCPUs (Intel Xeon).", "relaxation of the lowest candidates by B3LYP-D4 in C-PCM water, in PySCF, 4 runs (2 to 16 atoms): 12 to 165 s each on 4 vCPUs (AMD EPYC, Intel Xeon).", "vibrations by B3LYP-D4 in C-PCM water, in PySCF, 4 runs (2 to 16 atoms): 7 to 311 s each on 4 vCPUs (AMD EPYC).", "search by a learned potential (OrbMol-v2) plus a model of solvation (2 atoms): 11 s on 4 vCPUs (AMD EPYC).", "def2-TZVPD single points in PySCF, in four functionals in SMD water, and in ωB97M-V also in C-PCM and a vacuum, 5 runs (2 to 25 atoms): 11 to 712 s each on 4 vCPUs (AMD EPYC)."]}